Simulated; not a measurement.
{"formula": "Y3SiTe2", "space_group": "C2/c", "property": "Bader charges", "method": {"name": "r²SCAN+rVV10, with Bader's analysis of the density", "program": "our DFT code", "known_error": "In our tests on over 100 crystals, our DFT code's and VASP's mean charges of an element differed by 0.01 e in the median, and by about 0.3 e at most, in perchlorates, where our DFT code's match a calculation with all the electrons."}, "notes": ["A Bader charge is not an oxidation state: in a salt it's usually smaller, and in an alloy it also counts how the atoms share the space.", "Our own script averages the atoms' charges, and gives any maximum of the density on a bond between two like atoms of a non-metal or metalloid to those atoms.", "Electrons between the atoms, as in an electride, count as an atom's unless the density has a maximum there.", "The values leave out spin–orbit coupling."], "structure": {"cell": {"a": 7.508, "b": 12.785, "c": 7.364, "beta": 109.68}, "sites": [["Y", "4c", 0.25, 0.25, 0], ["Y", "8f", 0.2155, 0.0733, 0.4952], ["Si", "4e", 0, 0.9104, 0.25], ["Te", "4e", 0, 0.259, 0.25], ["Te", "4e", 0, 0.5809, 0.25]], "relaxed_in": "r²SCAN+rVV10", "starting_structure": "a calculated one from the Alexandria database"}, "values": {"mean_charges_e": {"Y": 1.7, "Si": -2.18, "Te": -1.46}, "mean_basin_volumes_Å3": {"Y": 16.7, "Si": 36.4, "Te": 39.9}}, "ground_state": {"method": "r²SCAN+rVV10", "program": "our DFT code", "energy_above_hull_meV_per_atom": 20, "magnetic_order": "none"}, "notes_on_the_results": {"notes": ["The remaining notes are on the crystal's structure and ground state.", "The crystal lies 20 meV per atom above another structure of this formula, one built by analogy with a form of Nd₃SiTe₂, in space group Fddd."]}, "run_times": {"this_property": ["Our DFT code, r²SCAN+rVV10 single point with Bader charges (12 atoms, 288 k-points): 14 s on 16 vCPUs (AMD EPYC)."]}}